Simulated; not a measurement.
{"formula": "AgGaO2", "space_group": "R-3m", "property": "relaxed structure and ground state", "method": {"name": "LDA", "program": "dft", "in_general": "The crystal is relaxed with density functional theory in a plane-wave PAW code, using LDA, the local density approximation, with spin. DFT starts from a learned potential's guess (PET-MAD or PET-OMat) where that lies near the starting structure, and from the starting structure too where the guess goes far. A few collinear magnetic orders are tried wherever a moment survives, and the relaxation keeps the starting symmetry unless such an order lowers it. All this is at 0 K, for perfectly ordered crystals, without zero-point energy, spin–orbit coupling, a Hubbard U or long-range dispersion forces.", "caveats": ["Its PAW files were made for PBE, and in tests two programs' LDA formation energies typically differed by 0.01 eV per atom, and by 0.02 in oxides."]}, "structure": {"cell": {"a": 2.949, "c": 18.317}, "sites": [["Ag", "3a", 0, 0, 0], ["Ga", "3b", 0, 0, 0.5], ["O", "6c", 0, 0, 0.1122]], "relaxed_in": "LDA", "starting_structure": "a calculated one from the Open Quantum Materials Database", "before_relaxation": {"space_group": "R-3m", "cell": {"a": 2.991, "c": 18.741}, "sites": [["Ag", "3a", 0, 0, 0], ["Ga", "3b", 0, 0, 0.5], ["O", "6c", 0, 0, 0.1125]]}}, "values": {"volume_Å3_per_atom": 11.49, "density_g_per_cm3": 7.57, "formation_energy_eV_per_atom": -1.501, "band_gap_eV": 0.8, "least_direct_gap_eV": 2.06, "magnetic_order": "none"}, "notes_on_the_results": {"notes": ["Relaxed AgGaO₂: space group R-3m, 4 atoms in the primitive cell, 11.49 Å³ per atom, 7.57 g/cm³", "Neighbours: Ag has 2 O at 2.05 Å (180° apart) and 6 Ag at 2.95 Å. Ga has 6 O at 1.97 Å [GaO₆ octahedron, angles 83 to 97°]. O has 3 Ga at 1.97 Å and 1 Ag at 2.05 Å. The shortest Ga–Ga distance is 2.95 Å and Ag–Ga 3.50 Å.", "Formation energy: −1.501 eV per atom, from fcc Ag (space group Fm-3m), α-Ga (space group Cmce) and O₂ molecules.", "Magnetism: no moments. No lower state came from starting with parallel or opposed spins.", "Band gap (LDA): 0.80 eV, indirect, from the zone-boundary point k = (0, 0.5, 1) to Γ. The least direct gap is 2.06 eV, at Γ. Here k is in the reciprocal axes of the conventional cell."]}, "run_times": {"this_calculation": ["LDA single point, 5 runs: from 4 s (4 atoms, 256 k-points, spin-polarised) to 9 s (8 atoms, 196 k-points, spin-polarised, light settings) on 4 vCPUs, summing to 31 s.", "LDA relaxation (4 atoms, 400 k-points, 6 steps): 7 s on 4 vCPUs (Intel Xeon).", "LDA single point with band energies, 2 runs (4 atoms, 578 k-points): 5 s (bands at 9 k-points) and 8 s (bands at 267 k-points) on 4 vCPUs (Intel Xeon).", "Together these used 3.4 vCPU-minutes."]}}